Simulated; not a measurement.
{"formula": "BiCuS2", "space_group": "Pnma", "property": "effective masses", "method": {"name": "r²SCAN+rVV10 without spin–orbit coupling or phonons, as the bare bands' conductivity masses, averaged over each edge's carriers at 300 K", "program": "The DFT code and BoltzTraP2 26.3.1", "known_error": "Without spin–orbit coupling, masses in compounds of Tl, Pb, Bi, Po or At can be far off, and in our tests on two lead chalcogenides were about four times the measured ones or more."}, "notes": ["A carrier's mass is the harmonic mean over directions.", "The distance to the next band is the least at one k-point, among the states within 0.1 eV of the edge.", "Spin–orbit coupling on its heavy atoms can change the masses markedly.", "Coordinates of k are in the reciprocal axes of the conventional cell.", "The remaining notes are on the crystal's structure and ground state.", "The ground state's two gaps alone don't show whether spin–orbit coupling has inverted the bands.", "r²SCAN+rVV10 puts Cu's and Ag's filled d levels too high, so such a compound's gap is typically 0.6 to 1.1 eV too narrow, and can close.", "With spin–orbit coupling a gap in r²SCAN+rVV10 is usually too narrow, unless the bands are inverted, so it needn't be nearer the real one than the gap without."], "caution": "Some of these results are doubtful; see the notes after them.", "values": {"electron_mass_mₑ": 0.59, "electron_masses_by_direction_mₑ": {"along a": 0.33, "along b": 0.95, "along c": 0.95}, "electron_density_of_states_mass_mₑ": 1.9, "effective_density_of_conduction_states_at_300_K_per_cm3": 6.7e+19, "conduction_bottom_at": "near k = (0.5, 0.43, 0.5)", "distance_to_the_next_conduction_band_eV": 0.0, "hole_mass_mₑ": 2.3, "hole_masses_by_direction_mₑ": {"along a": 1.8, "along b": 2.1, "along c": 3.8}, "hole_density_of_states_mass_mₑ": 3.4, "effective_density_of_valence_states_at_300_K_per_cm3": 1.6e+20, "valence_top_at": "near k = (0, 0, 0.22)", "distance_to_the_next_valence_band_eV": 0.0}, "structure": {"cell": {"a": 6.18, "b": 3.891, "c": 14.362}, "sites": [["Bi", "4c", 0.2323, 0.25, 0.0623], ["Cu", "4c", 0.2443, 0.25, 0.8285], ["S", "4c", 0.1389, 0.25, 0.4011], ["S", "4c", 0.377, 0.25, 0.6804]], "relaxed_in": "r²SCAN+rVV10", "starting_structure": "a measured one from the Crystallography Open Database"}, "ground_state": {"method": "r²SCAN+rVV10", "program": "dft", "energy_above_hull_meV_per_atom": 0, "magnetic_order": "none"}, "notes_on_the_results": {"notes": ["Two bands meet at the conduction bottom.", "HSE06 puts the valence top at zone-boundary point k = (0, 0, 0.5), so the holes' masses may differ from these."]}, "run_times": {"this_property": ["r²SCAN+rVV10 single point with band energies, 6 runs (16 atoms, 80 k-points): from 11 s (bands at 42 k-points) to 23 s (bands at 320 k-points) on 16 vCPUs (AMD EPYC), summing to 1.7 min.", "r²SCAN+rVV10 single point with band energies (16 atoms, 80 k-points, bands at 2 k-points): 12 s on 4 vCPUs (AMD EPYC).", "BoltzTraP2, band interpolation and Boltzmann transport (16 atoms, 11 bands, 715 irreducible k-points): 19 s on 4 vCPUs (AMD EPYC).", "Together these used 30 vCPU-minutes."]}}